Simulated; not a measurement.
{"formula": "PuZnAsO", "space_group": "R-3m", "property": "magnetic ground state among collinear orders", "method": {"name": "r²SCAN", "program": "dft", "known_error": "On compounds of Ce, Yb and the actinides in our tests, it told rightly whether a magnet has a net moment or is an antiferromagnet in 29 of 41, and gave moments to 30 of 43 that have no magnetic order."}, "notes": ["The moments are spins alone, and a site's is that within a sphere whose radius is about 0.4 of its atom's shortest bond.", "The values with spin–orbit coupling rest on a further run, with no atom moved and the spins started along c. All the others leave it out. A small change in an actinide's spin doesn't show that the coupling matters little.", "The polarisation is averaged over about 0.1 eV.", "A partly filled 5f shell has several states in r²SCAN, and a calculation can end in one that is up to 0.1 eV per atom above the lowest, with another gap and another ranking of the magnetic orders. In our tests, r²SCAN's volumes for metals with moments on plutonium ran from 6% too small to 10% too large.", "The moments on plutonium are the spins alone, without the orbital moment, which opposes the spin and is usually as large or larger. The real moments on plutonium, and their order, may be quite different, and in many such metals they vanish. With five 5f electrons plutonium's real moment is about 1 μB at most, and with six it is zero, so a larger spin here doesn't mean a larger real moment.", "r²SCAN can give a metal moments that are too large, or that the real one lacks, and can choose the wrong order."], "caution": "Some of these results are doubtful; see the notes after them.", "values": {"magnetic_order": "ferromagnetic", "kind_of_order_is_decided_in_this_method": false, "net_moment_μB_per_formula_unit": 5.0, "magnetisation_T": 0.79, "site_moments_μB": {"Pu": 4.35, "As": -0.04, "O": -0.04}, "spin_polarisation_at_fermi_level_percent": 100, "whole_band_gap_of_the_insulating_spin_eV": 1.29, "with_spin_orbit": {"sizes_of_spin_moments_μB": {"Pu": 4.14}, "net_spin_moment_μB_per_formula_unit": 4.86}, "without_it_on_the_same_k_points": {"sizes_of_spin_moments_μB": {"Pu": 4.34}, "net_spin_moment_μB_per_formula_unit": 5.0}, "list_of_orders_from_another_structure_or_filling": [{"order": "spins opposed in 1/3 of the Pu–Pu pairs at 3.71 Å and none at 7.54 Å", "energy_meV_per_magnetic_atom": -39}, {"order": "spins opposed in none of the Pu–Pu pairs at 3.71 Å and all at 7.54 Å", "energy_meV_per_magnetic_atom": -30}, {"order": "spins opposed in all of the Pu–Pu pairs at 3.71 Å and none at 7.54 Å", "energy_meV_per_magnetic_atom": -12.3}, {"order": "spins opposed in all of the Pu–Pu pairs at 3.71 Å and all at 7.54 Å", "energy_meV_per_magnetic_atom": -7.8}, {"order": "parallel spins", "energy_meV_per_magnetic_atom": 0}]}, "structure": {"cell": {"a": 4.029, "c": 31.32}, "sites": [["Pu", "6c", 0, 0, 0.1203], ["Zn", "6c", 0, 0, 0.3042], ["As", "6c", 0, 0, 0.3878], ["O", "6c", 0, 0, 0.1938]], "relaxed_in": "r²SCAN", "starting_structure": "a calculated one from the Open Quantum Materials Database"}, "ground_state": {"method": "r²SCAN", "program": "dft", "energy_above_hull_meV_per_atom": 0}, "notes_on_the_results": {"notes": ["By their coarse meshes of k-points, the list's energies can be several meV off.", "The magnetic order is undecided, since the lowest states are too close to rank with confidence. One of them has opposed spins and no net moment, and the values are for another.", "This is the lowest state found from eight collinear starts. The list's distances and energies, per Pu, are from rougher runs with fewer k-points, on the structure to which parallel spins first relaxed. With the two compared states relaxed and with the full k-points, the best other state lies 2.1 meV per Pu higher. The list leaves out further states, from −7.7 up.", "Parallel spins gain 50 meV per Pu in another structure, to which an opposed order led, and the comparison allows for that. Much of that gain may come from another filling of the f orbitals, and not from the atoms' moves.", "The list is from before parallel spins gained 50 meV per Pu, so its differences hold much of that gain, and aren't couplings of the spins.", "It is a half-metal, with its gap in the minority spin. DFT can miss strong correlation in the 5f bands of plutonium, so the real states at the Fermi level may be quite different.", "The ground state's bands, in r²SCAN, touch or overlap only slightly, and that functional can close a real gap.", "Spin–orbit coupling takes the ground state's density of states at the Fermi level from 0.10 to 0.62 per eV per atom. So large a change may come from a sharp peak, and is then unreliable."]}}